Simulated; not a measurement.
{"formula": "ZnGa15", "space_group": "P-6m2", "property": "relaxed structure and formation energy", "method": {"name": "r²SCAN", "program": "dft", "known_error": "On alloys and other crystals with few anions or none in our tests, it missed measured formation enthalpies by 0.05 eV per atom and volumes by 1.5% on average. Its competing phases and elements may have used any of our builds. Put on one zero, their energies agreed within 0.13 meV per atom in nine of ten, but about one magnetic run in fifty ended in another state."}, "notes": ["A learned potential took the relaxation's first steps, and DFT finished it. No distortion of lower symmetry was looked for, except any that an order of spins or orbitals brings, so the crystal may be unstable against one.", "The hull is built from a list of measured and predicted phases of these elements, in the same method. Most of those were relaxed by a learned potential and then loosely by DFT, which in a few left the potential's cell as it was.", "The states at the Fermi level are averaged over about 0.1 eV.", "A label such as Ga1 counts that element's sites, in the structure's order.", "The formation energy is relative to hcp Zn and α-Ga.", "Our list of phases has no other structure of this formula, so none was compared."], "structure": {"cell": {"a": 6.504, "c": 8.077}, "sites": [["Zn", "1a", 0, 0, 0], ["Ga", "1b", 0, 0, 0.5], ["Ga", "2h", "1/3", "2/3", 0.2911], ["Ga", "3j", 0.4827, 0.5173, 0], ["Ga", "3k", 0.5234, 0.4766, 0.5], ["Ga", "6n", 0.8377, 0.1623, 0.2368]], "relaxed_in": "r²SCAN", "before_relaxation": {"source": "a calculated one from the Alexandria database", "space_group": "P-6m2", "cell": {"a": 6.491, "c": 8.41}, "sites": [["Zn", "1a", 0, 0, 0], ["Ga", "1b", 0, 0, 0.5], ["Ga", "2h", "1/3", "2/3", 0.2692], ["Ga", "3j", 0.4902, 0.5098, 0], ["Ga", "3k", 0.5122, 0.4878, 0.5], ["Ga", "6n", 0.8363, 0.1637, 0.2411]]}}, "values": {"formation_energy_eV_per_atom": 0.164, "energy_above_hull_meV_per_atom": 164, "cohesive_energy_eV_per_atom": 2.59, "band_gap_eV": 0.0, "states_at_fermi_level_per_eV_per_atom": 0.38, "unenhanced_sommerfeld_coefficient_mJ_per_K2_per_mol_of_atoms": 0.89, "density_g_per_cm3": 6.24, "volume_Å3_per_atom": 18.49, "magnetic_order": "none", "dimensions_of_bonding": 3, "is_polar": false, "nearest_neighbours_Å": {"Zn–Ga": 2.65, "Ga–Ga": 2.73}, "neighbours": {"Zn": "12 Ga (6 at 2.65 and 6 at 3.26 Å) [distorted anticuboctahedron]", "Ga1": "12 Ga (6 at 2.80 and 6 at 3.26 Å) [distorted anticuboctahedron]", "Ga2": "13 Ga (6 at 2.73 to 2.89 and 7 at 3.28 to 3.37 Å)", "Ga3": "8 Ga (4 at 2.77, 2 at 2.89 and 2 at 2.92 Å) and 2 Zn at 3.26 Å", "Ga4": "10 Ga (8 at 2.73 to 2.80 and 2 at 3.26 Å)", "Ga5": "1 Zn at 2.65 Å and 11 Ga (5 at 2.77 to 2.80 and 6 at 3.17 to 3.34 Å)"}, "lowest_mixture_of_other_formulas": [{"formula": "Ga", "share_of_atoms": 0.938}, {"formula": "Zn", "share_of_atoms": 0.062}], "energy_above_that_mixture_meV_per_atom": 164}, "notes_on_the_results": {"notes": ["No moments survive from a start with parallel spins."]}, "run_times": {"relaxation_and_ground_state": ["The learned potential PET-MAD, first guess at the structure, which DFT may not use (16 atoms): 15 s on 4 vCPUs (AMD EPYC).", "r²SCAN single point, 3 runs (16 atoms): from 22 s (180 k-points, light settings) to 41 s (48 k-points, spin-polarised) on 4 vCPUs (Intel Xeon), summing to 1.7 min.", "r²SCAN single point (16 atoms, 900 k-points): 15 s on 16 vCPUs (Intel Xeon).", "r²SCAN relaxation (16 atoms, 180 k-points, 6 steps): 15 s on 16 vCPUs (Intel Xeon).", "r²SCAN single point with band energies (16 atoms, 180 k-points, bands at 78 k-points): 26 s on 16 vCPUs (Intel Xeon).", "Together these used 23 vCPU-minutes."]}}